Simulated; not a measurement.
{"formula": "SrLa2Ni", "space_group": "C2/m", "property": "Bader charges", "method": {"name": "r²SCAN, with Bader's analysis of the density", "program": "our DFT code", "known_error": "In our tests on over 100 crystals, our DFT code's and VASP's mean charges of an element differed by 0.01 e in the median, and by about 0.3 e at most, in perchlorates, where our DFT code's match a calculation with all the electrons."}, "notes": ["A Bader charge is not an oxidation state: in a salt it's usually smaller, and in an alloy it also counts how the atoms share the space.", "Our own script averages the atoms' charges, and gives any maximum of the density on a bond between two like atoms of a non-metal or metalloid to those atoms.", "Electrons between the atoms, as in an electride, count as an atom's unless the density has a maximum there."], "caution": "The crystal's structure or ground state is in some doubt; see the notes after the results.", "values": {"mean_charges_e": {"Sr": 0.39, "La": 0.59, "Ni": -1.57}, "mean_basin_volumes_Å3": {"Sr": 43.8, "La": 40.3, "Ni": 26.9}}, "structure": {"cell": {"a": 7.182, "b": 4.059, "c": 10.507, "beta": 98.96}, "sites": [["Sr", "2a", 0, 0, 0], ["La", "4i", 0.2414, 0, 0.6504], ["Ni", "2d", 0, 0.5, 0.5]], "relaxed_in": "r²SCAN", "starting_structure": "a calculated one from the Alexandria database"}, "ground_state": {"method": "r²SCAN", "program": "our DFT code", "energy_above_hull_meV_per_atom": 76, "magnetic_order": "none"}, "notes_on_the_results": {"notes": ["The remaining notes are on the crystal's structure and ground state.", "The crystal's relaxation began in space group R-3m with 4 atoms in the primitive cell, and didn't keep that symmetry.", "No moments are counted, by the atomic spheres and the net moment, but the run that gives the ground state's energy is spin-polarised, which the real crystal may not be. Its spin density's absolute value adds up to 0.34 μB per atom. Other results here may be for a state without spin."]}, "run_times": {"this_property": ["Our DFT code, r²SCAN single point with Bader charges, 2 runs (8 atoms, 968 k-points, spin-polarised): 5.5 to 6.1 min each on 16 vCPUs (Intel Xeon)."]}}